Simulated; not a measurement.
{"formula": "Cu7Zn4Al", "space_group": "P-1", "property": "orbital make-up of the electronic states", "method": {"name": "r²SCAN, with Löwdin's projections of the states", "program": "our DFT code", "known_error": "In our tests on 61 crystals, our DFT code and VASP agreed within 0.05 eV on a centre and 1 point on a share nine times in ten, but another choice of orbitals often changes a share by 10 to 60% of itself, and typically moves a centre by 0.1 eV, or by 0.3 for an early metal's d and 0.7 for a metal's p."}, "notes": ["Our DFT code projects the states on free atoms' orbitals, made orthogonal by Löwdin's method, and our own script averages over energy, so counts and shares are approximate.", "A shell's centre is the mean energy of the middle 80% of its filled states, over all its element's atoms, and its marks are the means around their 10% and 90% points. Its count includes its share of the bonds, so a formally empty shell has one too.", "In our tests against measurement (in arXiv:1505.05245 and arXiv:2007.11150), r²SCAN put the d states of Zn and Cd 1.6 to 3.2 eV too high.", "Energies are from the Fermi level, and states are counted down to −12 eV, or −17 for Zn 3d and Al 3p. A shell may have gaps between its marks, so its centre is a mean and needn't be a level. Weight in a distant band can pull a mark far out, and the centre too.", "Densities of states are of both spins, and are converged to about 5%, except beside narrow peaks and in dips. Those at the Fermi level are averaged over about 0.1 eV, so beside a steep edge they take in its tail."], "caution": "Some of these results are doubtful; see the notes after them.", "structure": {"cell": {"a": 4.558, "b": 5.107, "c": 6.515, "alpha": 92.64, "beta": 102.21, "gamma": 88.68}, "sites": [["Cu", "1a", 0, 0, 0], ["Cu", "2i", 0.21, 0.5091, 0.6652], ["Cu", "2i", 0.285, 0.7456, 0.331], ["Cu", "2i", 0.5018, 0.2524, 1.0002], ["Zn", "2i", 0.2159, 1.0125, 0.6746], ["Zn", "2i", 0.2942, 0.2491, 0.3355], ["Al", "1c", 0, 0.5, 0]], "relaxed_in": "r²SCAN", "starting_structure": "a calculated one from the Alexandria database"}, "values": {"filled_shells": {"Cu 3d": {"electrons_per_atom": 9.8, "centre_eV": -3.39, "lower_mark_eV": -4.6, "upper_mark_eV": -2.3}, "Zn 3d": {"electrons_per_atom": 10.0, "centre_eV": -7.82, "lower_mark_eV": -8.3, "upper_mark_eV": -7.1}, "Al 3p": {"electrons_per_atom": 3.1, "centre_eV": -4.11, "lower_mark_eV": -7.9, "upper_mark_eV": -0.7}}, "states_at_the_fermi_level_per_eV_per_atom": 0.26, "mean_states_per_eV_per_atom_in_ranges_from_the_fermi_level": {"−1.5 to 0 eV": 0.31, "−0.3 to 0 eV": 0.26, "0 to 0.3 eV": 0.25, "0 to 1.5 eV": 0.22}, "shares_at_the_fermi_level_percent": {"Cu 3d": 18, "Al 3p": 12, "Zn 3d": 1, "the rest": 69}, "states_at_the_fermi_level_per_eV_per_atom_of_its_element": {"Cu 3d": 0.079, "Zn 3d": 0.008, "Al 3p": 0.39}}, "ground_state": {"method": "r²SCAN", "program": "our DFT code", "energy_above_hull_meV_per_atom": 20, "magnetic_order": "none"}, "notes_on_the_results": {"notes": ["Within 1.5 eV of the Fermi level the density of states, per eV and atom and averaged over about 0.1 eV, is highest (0.37) at the lower end of that range. Within 1.5 eV of the Fermi level it is lowest (0.19) at +1.30 eV.", "The rest of the states lies in shells that aren't named, such as most elements' outer s, or in no orbital, as between the atoms. At the Fermi level it is so large that the named shells are a poor description. Most metals' empty p shells aren't projected on, so their neighbours' counts and shares take in part of that weight."]}, "run_times": {"this_property": ["Our DFT code, r²SCAN single point with density of states (12 atoms, 336 k-points, 2,145-point k-mesh for the density of states): 1.7 min on 16 vCPUs (AMD EPYC)."]}}